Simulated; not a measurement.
{"property": "migration barrier of a dopant or an impurity", "host": "BeO", "host_structure": "wurtzite", "guest": "Cl", "defect": "interstitial Cl", "charge": 1, "unpaired_electrons": 0, "choice_of_charge": "A rough first look in r²SCAN tried the charges +1 and −1. This one was taken as the lowest of those over part of the gap. It needn't be the stable one at a given Fermi level.", "definition": "The highest point of the lowest path that was found on which the guest can travel without end in at least one direction, counted from the defect's lowest form (a form is a relaxed local minimum), at a fixed charge and spin. As for diffusion in equilibrium, the path needn't pass through that form, though a guest that starts there has to get out of it first. The guest may take a host atom's site while that atom stays beside it (within 3.3 Å for the lowest form, unless the path has a lower one, and about 4.6 Å on the way, or 0.3 Å more in the larger cell). It leaves out the energy to form the defect, and any trapping at others.", "method": "Plane-wave PAW DFT in our DFT code, on the host's r²SCAN lattice, with the supercell fixed and all atoms free. Forms were relaxed from many starts and joined by climbing-image elastic bands, in r²SCAN at 420 eV, in 144 sites with one mean-value k-point. The search then went on from its low forms and hops in 432 sites with the Γ point. In all it took 229 relaxations and 166 bands in r²SCAN. r²SCAN's barrier is from single points on the deciding structures, at 520 eV with one mean-value k-point. HSE06's adds to each of those the change from r²SCAN to HSE06 in the 144-site cell, where both relaxed the forms and the bands. HSE06 had no search of its own. The barrier has no spin polarisation. Single points at 420 eV, with the searches' k-points, then tested the lowest form and the highest saddle against r²SCAN's triplet and, if that lay under 2.5 eV above, against a start with opposite spins. Warnings about magnetism can come from those. A charged cell has a uniform background, and no correction, which would nearly cancel in a barrier. There is no zero-point, thermal, spin–orbit or added dispersion term.", "known_errors": "Against measured barriers of interstitials, r²SCAN missed 13 in covalent semiconductors, mostly silicon, by 0.11 eV on average (at worst 0.75 too low); 5 of H, Li and He in TiO₂, SnO₂ and In₂O₃ by 0.42 eV on average (at worst 1.15 too low); and 10 loosely measured ones, most in nitrides, by 0.43 eV on average (at worst 1.15 too low). HSE06 did about as well. None was of a halogen or in HfO₂, ZrO₂ or Al₂O₃, and a measured barrier can include trapping or be along a harder direction. The search can miss a lower form or path. A second one, with other random starts and twice the effort, moved 3 of 97 barriers by over 0.1 eV. VASP, on the same structures, came within 0.02 eV of 18 r²SCAN barriers of closed-shell defects in hosts with a gap, on average, and 0.11 at worst.", "migration_barrier_eV": {"r2SCAN": 1.94, "HSE06": 2.11}, "r2SCAN_barrier_is_for_travel": "within the (0 0 1) plane", "directions": {"about": "These are r²SCAN's as relaxed, and those by extent count from form A. Directions and planes are in the conventional cell, and stand for their equivalents, which together may span more dimensions than one path does. All but the lowest had a lighter search, and so are upper bounds.", "r2SCAN_barriers_by_extent_of_travel_eV": {"within the (0 0 1) plane": 1.94, "in all three dimensions": 1.99}, "if_it_never_rests_on_a_host_site": {"r2SCAN_barrier_eV": 1.11, "from_a_form_whose_r2SCAN_energy_is_eV": 0.83, "which_is": "Cl 0.8 Å from a site of O. Nearest to the guest are 1 O at 1.58 Å, 2 Be at 1.97 to 1.99 Å and 1 O at 2.09 Å."}}, "path": {"about": "Structures and energies here are r²SCAN's as relaxed, before the final single points, and energies count from form A. A letter stands for all of a form's copies by symmetry, and a hop may be taken either way. Up to five of the lowest forms are listed, with those on the path. Other atoms than those named may lie well off their sites.", "forms": {"A": {"r2SCAN_energy_eV": 0.0, "is": "Cl on a site of O, with a displaced O atom 2.8 Å from it. Nearest to the guest are 4 Be at 2.01 to 2.02 Å."}, "B": {"r2SCAN_energy_eV": 0.01, "is": "Cl on a site of O, with a displaced O atom 2.7 Å from it. Nearest to the guest are 4 Be at 1.98 to 2.05 Å."}, "C": {"r2SCAN_energy_eV": 0.16, "is": "Cl on a site of O, with a displaced O atom 2.7 Å from it. Nearest to the guest are 4 Be at 1.98 to 2.05 Å."}, "D": {"r2SCAN_energy_eV": 0.21, "is": "Cl on a site of O, with a displaced O atom 3.9 Å from it. Nearest to the guest are 4 Be at 1.99 to 2.04 Å."}, "E": {"r2SCAN_energy_eV": 0.21, "is": "Cl on a site of O, with a displaced O atom 3.3 Å from it. Nearest to the guest are 4 Be at 1.98 to 2.05 Å."}, "F": {"r2SCAN_energy_eV": 0.25, "is": "Cl on a site of O, with a displaced O atom 4.1 Å from it. Nearest to the guest are 4 Be at 1.99 to 2.05 Å."}, "G": {"r2SCAN_energy_eV": 0.47, "is": "Cl on a site of O, with a displaced O atom 3.3 Å from it. Nearest to the guest are 4 Be at 1.96 to 2.04 Å."}, "H": {"r2SCAN_energy_eV": 0.52, "is": "Cl on a site of O, with a displaced O atom 2.5 Å from it. Nearest to the guest are 4 Be at 1.95 to 2.06 Å."}, "I": {"r2SCAN_energy_eV": 0.59, "is": "Cl on a site of O, with a displaced O atom 3.3 Å from it. Nearest to the guest are 4 Be at 1.96 to 2.03 Å."}, "J": {"r2SCAN_energy_eV": 0.63, "is": "Cl on a site of O, with a displaced O atom 3.6 Å from it. Nearest to the guest are 4 Be at 2.00 Å and 1 O at 2.29 Å."}, "K": {"r2SCAN_energy_eV": 0.83, "is": "Cl 0.8 Å from a site of O. Nearest to the guest are 1 O at 1.58 Å, 2 Be at 1.97 to 1.99 Å and 1 O at 2.09 Å."}, "L": {"r2SCAN_energy_eV": 1.9, "is": "Cl between the sites. Nearest to the guest are 2 O at 1.77 to 1.79 Å and 1 Be at 1.83 Å."}}, "hops": [{"hop": 1, "between": ["I", "A"], "largest_moves": "O by 1.1 Å and O by 0.9 Å", "r2SCAN_energies_along_it_eV": [0.59, 1.17, 0.89, 0.3, 0.0]}, {"hop": 2, "between": ["I", "D"], "largest_moves": "O by 1.7 Å", "r2SCAN_energies_along_it_eV": [0.59, 0.79, 0.88, 1.77, 0.77, 0.61, 0.63, 0.21]}, {"hop": 3, "between": ["D", "B"], "largest_moves": "O by 1.6 Å", "r2SCAN_energies_along_it_eV": [0.21, 0.86, 1.44, 0.59, 0.01]}, {"hop": 4, "between": ["G", "B"], "largest_moves": "O by 1.0 Å and O by 1.0 Å", "r2SCAN_energies_along_it_eV": [0.47, 0.9, 0.66, 0.14, 0.01]}, {"hop": 5, "between": ["G", "H"], "largest_moves": "O by 0.9 Å and O by 0.8 Å", "r2SCAN_energies_along_it_eV": [0.47, 0.74, 0.95, 0.72, 0.52]}, {"hop": 6, "between": ["H", "E"], "largest_moves": "O by 1.6 Å", "r2SCAN_energies_along_it_eV": [0.52, 0.82, 0.83, 0.96, 1.41, 0.73, 0.21]}, {"hop": 7, "between": ["F", "E"], "largest_moves": "O by 1.0 Å and O by 1.0 Å", "r2SCAN_energies_along_it_eV": [0.25, 0.65, 1.08, 0.58, 0.21]}, {"hop": 8, "between": ["C", "F"], "largest_moves": "O by 1.6 Å", "r2SCAN_energies_along_it_eV": [0.16, 0.5, 1.12, 1.83, 1.19, 0.76, 0.45, 0.25]}, {"hop": 9, "between": ["J", "C"], "largest_moves": "O by 1.0 Å and O by 0.9 Å", "r2SCAN_energies_along_it_eV": [0.63, 0.77, 0.61, 0.3, 0.16]}, {"hop": 10, "between": ["K", "J"], "largest_moves": "O by 1.5 Å and Cl by 0.6 Å", "r2SCAN_energies_along_it_eV": [0.83, 1.01, 1.58, 1.76, 1.8, 0.83, 0.63]}, {"hop": 11, "between": ["K", "L"], "largest_moves": "Cl by 1.2 Å", "r2SCAN_energies_along_it_eV": [0.83, 1.18, 1.7, 1.94, 1.9], "is_the_highest": true}], "a_sequence_of_hops_that_repeats": [1, 2, 3, 4, 5, 6, 7, 8, 9, 10, 11, 11, 10, 9, 8, 7, 6, 5, 4, 3, 2, 1], "at_the_highest_saddle": "Nearest to the guest are 1 O at 1.66 Å, 1 Be at 1.82 Å and 1 O at 1.91 Å."}, "r2SCAN_as_relaxed_by_sites_in_the_supercell_eV": {"144": 1.96, "432": 1.94, "144, for the larger cell's form and saddle": 1.96}, "structures": {"about": "The cells are the host's r²SCAN ones. The atoms are those within 4.5 Å of the guest, in Å from it, as r²SCAN relaxed them. The saddle needn't lie beside the lowest form.", "space_group": "P6_3mc (186)", "conventional_cell_ang": [[2.69, 0.0, 0.0], [-1.345, 2.33, 0.0], [0.0, 0.0, 4.37]], "supercell_ang": [[0.0, 13.979, 0.0], [-12.106, 6.99, 0.0], [0.0, 0.0, 17.479]], "lowest_form": ["Cl 0.00 0.00 0.00", "Be -0.31 0.18 -1.98", "Be -1.64 -0.91 0.72", "Be -0.03 1.88 0.72", "Be 1.63 -0.94 0.73", "O 1.76 -1.02 -1.71", "O -1.41 -2.35 0.09", "O 1.33 2.39 0.09", "O -0.12 1.70 -2.19", "O -1.54 -0.75 -2.19", "O 1.36 -0.78 2.30", "O -1.40 2.40 0.08", "O -2.78 0.01 0.08", "O -1.40 -0.78 2.29", "O -0.03 1.60 2.29", "O 1.38 -2.44 0.18", "O 2.80 0.03 0.18", "Be -0.02 0.01 2.81", "O 0.88 -0.51 -2.64", "Be 1.31 2.36 -1.59", "Be -1.39 -2.31 -1.59", "Be -0.03 -3.13 0.66", "Be 2.70 1.59 0.66", "Be -2.74 1.58 0.63", "Be 2.88 0.04 -1.46", "Be 1.41 -2.52 -1.46", "Be -1.43 2.43 -1.59", "Be -2.82 0.03 -1.59", "O 2.65 1.53 -2.08", "O 0.00 -3.07 -2.08", "O -2.75 1.59 -2.11", "O -0.03 -3.10 2.29", "O 2.67 1.58 2.29", "O -2.72 1.57 2.27", "Be 2.70 0.02 2.84", "Be 1.33 -2.35 2.84", "Be 1.34 2.37 2.84", "Be -1.38 -2.34 2.84", "Be -2.75 0.02 2.83", "Be -1.39 2.37 2.83", "Be -0.07 1.64 -3.87", "Be -1.46 -0.76 -3.87", "Be -2.75 -3.14 0.62", "Be 1.34 3.95 0.62", "Be 2.73 -3.18 0.67", "Be 4.12 -0.77 0.67", "Be -4.13 -0.77 0.62", "Be -1.40 3.96 0.62", "Be 1.26 -0.73 -4.10", "O -0.03 0.02 4.44", "O -0.15 0.09 -4.45"], "highest_saddle": ["Cl 0.00 0.00 0.00", "O -0.71 1.50 -0.09", "Be -1.03 -1.17 0.95", "O 0.93 -1.66 -0.07", "Be 0.87 1.91 0.58", "Be -0.66 0.96 -1.94", "Be 2.18 -0.66 0.55", "O 2.19 0.99 -0.01", "Be 0.75 -1.50 -1.76", "O -0.68 -0.68 -2.28", "O -0.73 -0.74 2.37", "O -2.13 -1.57 0.01", "Be 2.10 0.93 -1.67", "O 0.71 1.70 2.18", "Be -2.11 1.83 0.57", "O 0.73 1.70 -2.23", "Be -0.66 0.92 2.75", "Be -2.01 -1.46 -1.71", "O 2.04 -0.65 2.18", "O 2.06 -0.64 -2.20", "Be 0.73 -1.47 2.78", "Be 0.75 -3.12 0.55", "O -2.00 1.68 2.19", "O -3.32 0.90 0.00", "O 0.78 3.37 -0.01", "O -2.02 1.70 -2.25", "Be -3.41 -0.66 0.54", "Be 2.06 0.91 2.72", "Be 0.72 3.27 -1.67", "O 3.46 -1.43 -0.01", "O 0.70 -3.00 2.19", "Be -2.07 -3.13 0.52", "O 0.71 -3.03 -2.23", "O -0.65 -3.78 0.00", "Be -3.34 0.90 -1.67", "Be -2.09 -1.48 2.87", "O -2.05 3.34 -0.01", "Be 3.48 1.73 0.53", "Be -0.66 -0.68 -3.91", "O -3.34 -0.65 -2.19", "Be 3.42 -1.43 -1.67", "O -3.35 -0.66 2.20", "Be -0.64 4.06 0.53", "Be -2.01 3.27 -1.67", "Be -0.64 -3.78 -1.68", "O -2.00 -3.00 2.19", "O -1.99 -3.00 -2.20", "Be 0.73 1.69 -3.89", "Be 0.71 3.26 2.74", "O 2.09 -3.82 -0.01", "O 3.41 1.69 2.19", "O 3.42 1.69 -2.21", "Be -3.35 0.90 2.74", "Be 2.06 -0.65 -3.86"]}, "warnings_in_any_run_including_those_set_aside": {"cutoff_below_recommended": "The cutoff of 420 eV is below the recommended 500 eV.", "neb_end_point": "The first end point is at least 0.636 eV higher than another geometry on the same side of the energy maximum, so the barrier from this end point is underestimated.", "lost_moment": "An atom or the cell lost its initial magnetic moment."}, "run_times": ["a first look at one charge, with several r²SCAN relaxations side by side, in our DFT code (145 atoms): 170 s on 16 vCPUs (AMD EPYC).", "a stretch of the search, which is many r²SCAN relaxations and elastic bands, in our DFT code, 5 runs (145 to 433 atoms): 4,797 to 6,758 s each on 16 vCPUs (AMD EPYC).", "r²SCAN single point, in our DFT code, 2 runs (145 atoms): 18 to 25 s each on 16 vCPUs (AMD EPYC).", "r²SCAN single point, at the higher cutoff and on the finer mesh, in our DFT code, 6 runs (433 atoms): 74 to 85 s each on 16 vCPUs (AMD EPYC).", "relaxations in r²SCAN and then in HSE06, in our DFT code, 3 runs (145 atoms): 75 to 100 s each on 16 vCPUs (AMD EPYC).", "elastic bands in r²SCAN and then in HSE06, with their ends' relaxations, in our DFT code, 3 runs (145 atoms): 292 to 455 s each on 16 vCPUs (AMD EPYC).", "HSE06 single point, in our DFT code (145 atoms): 59 s on 16 vCPUs (AMD EPYC).", "r²SCAN single points that test a closed shell against spin-polarised states, in our DFT code, 3 runs (145 to 433 atoms): 51 to 190 s each on 16 vCPUs (AMD EPYC)."]}